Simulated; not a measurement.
{"formula": "C10H16N6NiO6", "space_group": "P2_1/c", "property": "effective masses", "method": {"name": "r²SCAN+rVV10 without spin–orbit coupling or phonons, as the bare bands' conductivity masses, averaged over each edge's carriers at 300 K", "program": "The DFT code and BoltzTraP2 26.3.1"}, "notes": ["A carrier's mass is the harmonic mean over directions.", "The distance to the next band is the least at one k-point, among the states within 0.1 eV of the edge.", "A density-of-states mass is that of one band with both spins which would hold as many carriers.", "The moments are held in their order, which a real crystal may have lost at 300 K. Another order, even of nearly the same energy, can halve or double a heavy mass.", "Values are capped at 50 mₑ. A heavier mass is only rough, and the interpolation's noise can make it far too light.", "Coordinates of k are in the reciprocal axes of the conventional cell.", "The remaining notes are on the crystal's structure and ground state.", "Without a U, the gap in r²SCAN+rVV10 of a compound with moments on an open d shell can be several times too narrow.", "r²SCAN+rVV10 can choose the wrong magnetic order, or give one to a crystal that really has none."], "caution": "Some of these results are doubtful; see the notes after them.", "values": {"electron_mass_mₑ": 6.9, "electron_masses_by_direction_mₑ": {"along b": 5.0, "at 14° from a": 5.6, "at 14° from the normal to the ab plane": 18}, "electron_density_of_states_mass_mₑ": 4.1, "effective_density_of_conduction_states_at_300_K_per_cm3": 2.1e+20, "conduction_bottom_at": "zone-boundary point k = (0.5, 0, 0)", "distance_to_the_next_conduction_band_of_its_spin_eV": 0.0, "distance_to_the_conduction_bottom_of_the_other_spin_eV": 0.07, "hole_mass_mₑ": "over 50", "hole_masses_by_direction_mₑ": {"along b": "over 50", "at 20° from a": "over 50", "at 3° from [101]": "over 50"}, "hole_density_of_states_mass_mₑ": 16, "effective_density_of_valence_states_at_300_K_per_cm3": 1.6e+21, "valence_top_at": "Γ", "distance_to_the_next_valence_band_of_its_spin_eV": 0.0, "distance_to_the_valence_top_of_the_other_spin_eV": 0.88}, "structure": {"cell": {"a": 5.242, "b": 15.88, "c": 8.907, "beta": 99.46}, "sites": [["Ni", "2a", 0, 0, 0], ["C", "4e", 0.0489, 0.1772, 0.031], ["C", "4e", 0.1257, 0.2382, 0.5206], ["C", "4e", 0.1381, 0.6504, 0.374], ["C", "4e", 0.2683, 0.5455, 0.826], ["C", "4e", 0.4113, 0.6902, 0.2018], ["O", "4e", 0.24, 0.7133, 0.3061], ["O", "4e", 0.3196, 0.5193, 0.6789], ["O", "4e", 0.333, 0.1311, 0.8861], ["N", "4e", 0.1548, 0.115, 0.9622], ["N", "4e", 0.1838, 0.5713, 0.3641], ["N", "4e", 0.1891, 0.1691, 0.5077], ["H", "4e", 0.1262, 0.5963, 0.8148], ["H", "4e", 0.193, 0.0088, 0.3792], ["H", "4e", 0.3247, 0.555, 0.3038], ["H", "4e", 0.304, 0.6556, 0.1059], ["H", "4e", 0.4481, 0.567, 0.8948], ["H", "4e", 0.4462, 0.5593, 0.6475], ["H", "4e", 0.4296, 0.1518, 0.2412], ["H", "4e", 0.485, 0.7491, 0.1643]], "relaxed_in": "r²SCAN+rVV10", "starting_structure": "a measured one from the Crystallography Open Database"}, "ground_state": {"method": "r²SCAN+rVV10", "program": "dft", "energy_above_hull_meV_per_atom": 352, "magnetic_order": "ferromagnetic", "kind_of_order_is_decided_in_this_method": false}, "notes_on_the_results": {"notes": ["The valence band comes within 0.02 eV of its top at the zone-boundary point k = (0.5, 0, 0) too.", "Holes, whose edge lies at Γ: 120 mₑ along b, 170 at 20° from a and 470 at 3° from [101], with a harmonic mean of 190. Their band comes within 0.02 eV of that edge at the zone-boundary point k = (0.5, 0, 0), where the gap counts as direct. Their density-of-states mass, that of one band with both spins which would hold as many carriers as all their valleys do, is 15.6 mₑ. At the edge's own wavevector, the next band of its spin lies 0.03 eV lower. Among the states within 0.1 eV of the edge, that vertical distance falls to zero. The other spin's edge lies about 0.88 eV lower.", "The gap of these bands, 1.48 eV, is well under HSE06's, 3.05, but HSE06 can overstate the gaps of such compounds, so either may be the nearer.", "The remaining notes are on the crystal's structure and ground state.", "The magnetic order is undecided, since the lowest states are too close to rank with confidence."], "on_the_method": {"known_error": "We have no test on magnets or on crystals of molecules or on bands as narrow as its electrons' and holes', whose masses depend strongly on the functional, and whose real carriers often hop as small polarons."}}, "run_times": {"this_property": ["r²SCAN+rVV10 single point with band energies, 6 runs (78 atoms, 64 k-points, spin-polarised): from 1.8 min (bands at 32 k-points) to 6.8 min (bands at 320 k-points) on 16 vCPUs (Intel Xeon), summing to 22 min.", "BoltzTraP2, band interpolation and Boltzmann transport (78 atoms, 10 bands, 298 irreducible k-points): 3 s on 4 vCPUs (AMD EPYC).", "Together these used 6.0 vCPU-hours."]}}